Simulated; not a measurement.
{"formula": "Ca3SiO", "space_group": "Pm-3m", "property": "relaxed structure and formation energy", "method": {"name": "r²SCAN", "program": "dft", "known_error": "On compounds other than oxides and halides in our tests, it missed measured formation enthalpies by 0.06 eV per atom and volumes by 1.6% on average. Its competing phases and elements may have used one too. Put on one zero, their energies agreed within 0.13 meV per atom in nine of ten, but about one magnetic run in fifty ended in another state."}, "notes": ["A learned potential took the relaxation's first steps, and DFT finished it. No distortion of lower symmetry was looked for, except any that an order of spins or orbitals brings, so the crystal may be unstable against one.", "The hull is built from a list of measured and predicted phases of these elements, in the same method. Most of those were relaxed by a learned potential and then loosely by DFT, which in a few left the potential's cell as it was.", "The formation energy is relative to fcc Ca, diamond Si and O₂ molecules."], "caution": "Some of these results are doubtful; see the notes after them.", "values": {"formation_energy_eV_per_atom": -1.639, "energy_above_hull_meV_per_atom": 0, "cohesive_energy_eV_per_atom": 4.39, "band_gap_eV": 0.18, "gap_is_direct": true, "least_direct_gap_eV": 0.18, "density_g_per_cm3": 2.64, "volume_Å3_per_atom": 20.71, "magnetic_order": "none", "dimensions_of_bonding": 3, "is_polar": false, "nearest_neighbours_Å": {"Ca–O": 2.35, "Ca–Si": 3.32}, "neighbours": {"Ca": "2 O at 2.35 Å (180° apart), 8 Ca at 3.32 Å and 4 Si at 3.32 Å", "Si": "12 Ca at 3.32 Å [cuboctahedron]", "O": "6 Ca at 2.35 Å [OCa₆ octahedron]"}, "lowest_mixture_of_other_formulas": [{"formula": "Ca2Si", "space_group": "Pnma", "share_of_atoms": 0.6, "formation_energy_eV_per_atom": -0.544, "structure_is_from": "the Materials Project"}, {"formula": "CaO", "space_group": "Fm-3m", "share_of_atoms": 0.4, "formation_energy_eV_per_atom": -3.219, "structure_is_from": "the Materials Project"}], "energy_above_that_mixture_meV_per_atom": -25}, "measured": ["Measured on Ca3SiO (Pnma): band gap 0.87 eV (powder, diffuse reflectance).", "Measured on Ca3SiO (Pnma): volume 20.98 Å³/atom (diffraction)."], "structure": {"cell": {"a": 4.696}, "sites": [["Ca", "3c", 0, 0.5, 0.5], ["Si", "1a", 0, 0, 0], ["O", "1b", 0.5, 0.5, 0.5]], "relaxed_in": "r²SCAN", "before_relaxation": {"source": "a calculated one from the Open Quantum Materials Database", "space_group": "Pm-3m", "cell": {"a": 4.694}, "sites": [["Ca", "3c", 0, 0.5, 0.5], ["Si", "1a", 0, 0, 0], ["O", "1b", 0.5, 0.5, 0.5]]}}, "notes_on_the_results": {"notes": ["With a gap as narrow as this crystal's, r²SCAN can put the wrong valley lowest, as it does in Ge.", "Another structure of this formula, one from the Materials Project in space group Imma, lies 1 meV per atom below the crystal, which counts as a tie, and has nearly the same volume.", "The relaxed crystal is itself among the listed phases, one built by analogy with a form of Ca₃GeO.", "No moments survive from a start with parallel spins.", "The band gap is direct, at Γ.", "In r²SCAN, a gap as narrow as this crystal's is often half the real one, or less."]}, "run_times": {"relaxation_and_ground_state": ["The learned potential PET-MAD, first guess at the structure, which DFT may not use (5 atoms): 8 s on 4 vCPUs (Intel Xeon).", "r²SCAN single point, 3 runs (5 atoms): from 3 s (108 k-points, light settings) to 5 s (5×5×5 k-mesh, spin-polarised) on 4 vCPUs (AMD EPYC), summing to 12 s.", "r²SCAN relaxation, 3 runs (5 atoms): from 5 s (256 k-points, 4 steps) to 6 s (256 k-points, 2 steps) on 4 vCPUs (AMD EPYC), summing to 16 s.", "r²SCAN single point with band energies, 4 runs (5 atoms, 256 k-points): from 3 s to 5 s (both of those: bands at 2 k-points) on 4 vCPUs (AMD EPYC), summing to 17 s.", "Together these used 3.5 vCPU-minutes."]}}